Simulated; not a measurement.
{"formula": "Ni3Ge2O5(OH)4", "space_group": "P31m", "property": "magnetic ground state among collinear orders", "method": {"name": "r²SCAN+U+rVV10 (U = 2.4 eV on Ni)", "program": "dft", "known_error": "On oxides and halides with a U in our tests, it told rightly whether a magnet has a net moment or is an antiferromagnet in 158 of 184, missed measured ordered moments by 0.3 μB on average, and gave an order to 10 of 11 that really have none. Its competing phases and elements may have used any of our builds. Put on one zero, their energies agreed within 0.13 meV per atom in nine of ten, but about one magnetic run in fifty ended in another state."}, "notes": ["The moments are spins alone, and a site's is that within a sphere whose radius is about 0.4 of its atom's shortest bond.", "A label such as O1 counts that element's sites, in the structure's order.", "In our tests on oxides of divalent Mn or Ni, the gap in r²SCAN with a U was mostly too narrow, by up to 1.8 eV."], "caution": "Some of these results are doubtful; see the notes after them.", "structure": {"cell": {"a": 5.37, "c": 7.352}, "sites": [["Ni", "3c", 0.3309, 0, 0], ["Ge", "2b", "1/3", "2/3", 0.3859], ["O", "1a", 0, 0, 0.1475], ["O", "2b", "1/3", "2/3", 0.1526], ["O", "3c", 0.5888, 0, 0.4807], ["O", "3c", 0.6652, 0, 0.8705], ["H", "1a", 0, 0, 0.2785], ["H", "3c", 0.6607, 0, 0.7391]], "relaxed_in": "r²SCAN+U+rVV10 (U = 2.4 eV on Ni)", "starting_structure": "a calculated one from the Open Quantum Materials Database"}, "values": {"magnetic_order": "ferromagnetic", "kind_of_order_is_decided_in_this_method": false, "net_moment_μB_per_formula_unit": 6.0, "magnetisation_T": 0.38, "site_moments_μB": {"Ni": 1.71, "O1": 0.05, "O2": 0.08, "O4": 0.06}, "list_of_orders": [{"order": "spins opposed in none of the Ni–Ni pairs at 3.08 Å, none at 3.11 Å and all at 7.35 Å", "energy_meV_per_magnetic_atom": 0.0}, {"order": "parallel spins", "energy_meV_per_magnetic_atom": 0}, {"order": "spins opposed in 1/3 of the Ni–Ni pairs at 3.08 Å, 1/3 at 3.11 Å and all at 7.35 Å", "energy_meV_per_magnetic_atom": 1.2}, {"order": "spins opposed in none of the Ni–Ni pairs at 3.08 Å, 2/3 at 3.11 Å and none at 7.35 Å", "energy_meV_per_magnetic_atom": 1.5}]}, "ground_state": {"method": "r²SCAN+U+rVV10", "program": "dft", "energy_above_hull_meV_per_atom": 11}, "notes_on_the_results": {"notes": ["By their coarse meshes of k-points, the list's energies can be several meV off.", "The magnetic order is undecided, since the lowest states are too close to rank with confidence. One of them has opposed spins and no net moment, and the values are for another.", "This is the lowest state found from ten collinear starts. The list's distances and energies, per Ni, are from rougher runs with fewer k-points, on the structure relaxed from parallel spins. With the full k-points, and relaxed only where that promised a gain, the best other state lies within 0.1 meV per Ni of it. In the rougher runs, an opposed order at +2.4 meV per Ni has a gap in r²SCAN+U+rVV10 that is 0.24 eV wider than parallel spins'. The list leaves out further states, from +1.5 up."]}}